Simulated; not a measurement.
{"formula": "BaMgCu2", "space_group": "R-3m", "property": "Bader charges", "method": {"name": "r²SCAN, with Bader's analysis of the density", "program": "our DFT code", "known_error": "In our tests on over 100 crystals, our DFT code's and VASP's mean charges of an element differed by 0.01 e in the median, and by about 0.3 e at most, in perchlorates, where our DFT code's match a calculation with all the electrons."}, "notes": ["A Bader charge is not an oxidation state: in a salt it's usually smaller, and in an alloy it also counts how the atoms share the space.", "Our own script averages the atoms' charges, and gives any maximum of the density on a bond between two like atoms of a non-metal or metalloid to those atoms.", "Electrons between the atoms, as in an electride, count as an atom's unless the density has a maximum there."], "values": {"mean_charges_e": {"Ba": 1.11, "Mg": 1.34, "Cu": -1.23}, "mean_basin_volumes_Å3": {"Ba": 32.2, "Mg": 9.9, "Cu": 28.6}}, "structure": {"cell": {"a": 4.54, "c": 16.691}, "sites": [["Ba", "3a", 0, 0, 0], ["Mg", "3b", 0, 0, 0.5], ["Cu", "6c", 0, 0, 0.1872]], "relaxed_in": "r²SCAN", "starting_structure": "a calculated one from the Alexandria database"}, "ground_state": {"method": "r²SCAN", "program": "our DFT code", "energy_above_hull_meV_per_atom": 59, "magnetic_order": "none"}, "run_times": {"this_property": ["Our DFT code, r²SCAN single point with Bader charges (4 atoms, 2,560 k-points): 35 s on 4 vCPUs (Intel Xeon)."]}}